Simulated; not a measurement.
{"formula": "Zn(NO3)2·2H2O", "space_group": "P2_1/c", "property": "band gap under pressure", "method": {"name": "r²SCAN+rVV10, from cells of slightly less and more volume with the shape and atoms relaxed, at 0 K", "program": "dft", "known_error": "In our tests of r²SCAN on nine mostly stiff crystals without moments, the gap's dE/d ln V was on average 1.0 eV from the measured one and its dE/dP 7 meV per GPa, though a soft crystal's error per GPa can be many times that."}, "notes": ["Its molecules, chains or layers are only weakly bound to one another, so the modulus, and any slope per GPa, is rough.", "The remaining notes are on the crystal's structure and ground state.", "The gap in r²SCAN+rVV10 is typically 20 to 30% too narrow, by our tests."], "caution": "Some of these results are doubtful; see the notes after them.", "values": {"gap_slope_with_pressure_meV_per_GPa": -23.8, "gap_slope_with_log_volume_eV": 0.76, "least_direct_gap_slope_with_log_volume_eV": 0.45, "hydrostatic_bulk_modulus_GPa": 31.7}, "structure": {"cell": {"a": 5.576, "b": 5.899, "c": 8.421, "beta": 89.32}, "sites": [["Zn", "2a", 0, 0, 0], ["N", "4e", 0.2541, 0.148, 0.6979], ["H", "4e", 0.2056, 0.6665, 0.892], ["H", "4e", 0.4118, 0.7197, 0.4837], ["O", "4e", 0.0486, 0.1111, 0.7577], ["O", "4e", 0.2406, 0.7552, 0.4908], ["O", "4e", 0.266, 0.2364, 0.07], ["O", "4e", 0.4365, 0.0764, 0.7584]], "relaxed_in": "r²SCAN+rVV10", "starting_structure": "a measured one from the Crystallography Open Database"}, "ground_state": {"method": "r²SCAN+rVV10", "program": "dft", "energy_above_hull_meV_per_atom": 0, "band_gap_eV": 3.86, "magnetic_order": "none"}, "notes_on_the_results": {"notes": ["With 2% less and more volume (steps of 0.02 in ln V), and the shape and atoms relaxed, the pressure changes by +0.69 and −0.58 GPa, which is a bulk modulus of 31.7 GPa. Each 1% of volume changes a by 0.31%, b by 0.41% and c by 0.28%, and the angles too.", "The r²SCAN+rVV10 gap changes by −16 meV when squeezed and by +14 meV when stretched, so dE/d ln V is 0.76 eV and dE/dP is −23.8 meV per GPa.", "The least direct gap changes by −10 meV when squeezed and by +8 meV when stretched, so its dE/d ln V is 0.45 eV and its dE/dP is −14.1 meV per GPa.", "A slope of under 1 eV in the volume is within the method's error, so even its sign is unsure.", "The remaining notes are on the crystal's structure and ground state.", "Its volume ends 6% smaller than in the measured structure from which it began. The calculation leaves out thermal and zero-point expansion."]}, "run_times": {"this_property": ["r²SCAN+rVV10 relaxation in a fixed cell, 7 runs (30 atoms, 150 k-points): from 14 s (1 step) to 31 s (6 steps) on 16 vCPUs (AMD EPYC), summing to 2.8 min.", "r²SCAN+rVV10 single point with band energies, 3 runs (30 atoms, 36 k-points, bands at 56 k-points): 8 to 12 s each on 16 vCPUs (AMD EPYC), summing to 31 s.", "Together these used 53 vCPU-minutes."]}}